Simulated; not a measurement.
{"formula": "SrB2O4", "space_group": "Pbcn", "property": "surface energy and band edges", "of": {"face": "(0 1 0)", "termination": "2 O, with 2 B at 0.09 Å beneath it as cut"}, "method": {"name": "r²SCAN on a slab, with HSE06 for the band edges that are marked so", "program": "dft", "known_error": "In our tests on ten faces, ionisation energies were on average 0.4 eV off in HSE06 and 0.8 in r²SCAN, and up to 1.1 and 1.7 too low (MgO), and seven faces' affinities 0.3 and 0.4 eV off on average, and up to 0.9 and 1.2; the surface energy is untested."}, "notes": ["The band edges are the crystal's own, and leave out the face's states in the gap.", "The cut breaks 10.1 Sr–O (2.55 to 2.73 Å) and 5.0 B–O (1.41 Å) bonds per nm², for the two new faces together.", "The slab is bare and stoichiometric. A learned potential (PET-OMat) chose its cut and starting positions, from which r²SCAN relaxed it, with its middle held. A reconstruction may have been missed.", "The remaining notes are on the crystal's structure and ground state.", "A real form can lie above another if it is made at high pressure or temperature. DFT can also misrank two forms, as r²SCAN puts rutile above anatase, and hcp Co above bcc.", "The gap in r²SCAN is typically 20 to 30% too narrow, by our tests."], "caution": "Some of these results are doubtful; see the notes after them.", "values": {"surface_energy_J_per_m2": 0.76, "ionisation_energy_eV": 6.83, "electron_affinity_eV": 1.2, "ionisation_energy_hse06_eV": 7.7, "electron_affinity_hse06_eV": 0.87, "gap_at_face_eV": 5.09, "filled_surface_states_above_valence_top_eV": 0.55, "tensile_surface_stress_averaged_over_directions_N_per_m": 0.6, "outer_atoms_move_out_from_slab_middle_A": {"O": -0.08}}, "structure": {"cell": {"a": 12.033, "b": 4.343, "c": 6.583}, "sites": [["Sr", "4c", 0, 0.2382, 0.25], ["B", "8d", 0.1943, 0.3305, 0.6262], ["O", "8d", 0.091, 0.2364, 0.5944], ["O", "8d", 0.2112, 0.3503, 0.1471]], "relaxed_in": "r²SCAN", "starting_structure": "a measured one from the Crystallography Open Database", "slab": {"atoms": 140, "thickness_A": 21.7, "surface_cell": {"a": 6.58, "b": 12.03, "gamma": 90.0}}}, "ground_state": {"method": "r²SCAN", "program": "dft", "energy_above_hull_meV_per_atom": 7, "magnetic_order": "none"}, "notes_on_the_results": {"notes": ["Relaxing forms new B–O bonds of 1.42 Å in place of severed ones.", "It moves B atoms by up to 1.0 Å, so the values are of a face that has rearranged, and may no longer end as it was cut.", "The remaining notes are on the crystal's structure and ground state.", "The crystal lies 7 meV per atom above another structure of this formula, one built by analogy with a form of SrB₂S₄, in space group P2_1/c."]}, "run_times": {"this_property": ["The learned potential PET-OMat, first guess at the structure, which DFT may not use (28 atoms): 9 s on 4 vCPUs (AMD EPYC).", "The learned potential PET-OMat, screening and relaxations of candidate slabs, 4 runs: from 2.4 min (at most 128 atoms, 1 face) to 11 min (at most 128 atoms, 13 faces) on 16 vCPUs, summing to 23 min.", "r²SCAN relaxation in a fixed cell (56 atoms, 8 k-points, cell with vacuum, 6 steps): 80 s on 4 vCPUs (Intel Xeon 6975P-C).", "r²SCAN relaxation in a fixed cell, 5 runs (cell with vacuum): from 35 s (84 atoms, 6 k-points, 6 steps) to 99 s (168 atoms, 4 k-points, 6 steps) on 16 vCPUs (AMD EPYC), summing to 5.0 min.", "r²SCAN single point, 6 runs: from 17 s (28 atoms, 40 k-points) to 69 s (84 atoms, 2 k-points, cell with vacuum) on 4 vCPUs, summing to 3.2 min.", "r²SCAN single point, 6 runs (cell with vacuum): from 20 s (112 atoms, 3 k-points) to 74 s (140 atoms, 8 k-points) on 16 vCPUs (AMD EPYC), summing to 4.3 min.", "r²SCAN single point with band energies, 3 runs (cell with vacuum): from 64 s (84 atoms, 10 k-points, bands at 21 k-points) to 2.9 min (168 atoms, 5 k-points, bands at 16 k-points) on 16 vCPUs (AMD EPYC), summing to 6.0 min.", "r²SCAN single point with band energies, 2 runs (28 atoms, 30 k-points, bands at 1 k-point): 14 to 15 s each on 4 vCPUs (AMD EPYC).", "HSE06 single point with band energies (28 atoms, 30 k-points, bands at 1 k-point): 21 s on 16 vCPUs (AMD EPYC).", "HSE06 single point, 2 runs (cell with vacuum): 6.0 min (56 atoms, 3 k-points) and 12 min (84 atoms, 2 k-points) on 16 vCPUs (AMD EPYC).", "HSE06 single point (112 atoms, 3 k-points, cell with vacuum): 49 min on 32 vCPUs (AMD EPYC).", "Together these used 42 vCPU-hours.", "These runs were for 3 cuts of its faces together."]}}